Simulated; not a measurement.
{"material": "C2/m Sr₂Ru₃O₁₀(10-1) on Pm-3m YbIn(110)", "family": "joints between two conductors", "design": {"substrate": "YbIn", "film": "Sr2Ru3O10", "fit": 1}, "method": "One abrupt interface between two stoichiometric slabs in vacuum, at 0 K, with the film strained to the substrate. Indices are on the axes of each space group's standard setting. Each crystal was relaxed beforehand in r²SCAN+rVV10 in VASP. The learned potential PET-MAD ranked its faces and endings, and with D3 chose the arrangement, and but for magnetic metals and some other magnets set the film's thinning and inner displacements and each slab's far face, which DFT holds as they are. r²SCAN+rVV10 in our DFT code (PAW, 480 eV, dipole correction) relaxed up to 6 Å on each side of the interface, and the same atoms of each slab alone, for up to three pairs of endings. The values are those of the pair with the highest work of separation less the cost of its two cuts, which is the potential's less what the bare slabs gain in DFT.", "check_against_measurements": {"summary": "The works were compared with published values for 30 pairs. The 6 pairs of solid elements, whose values rest on estimated surface energies, were 0.27 J/m² off (root mean square), but the 24 of a metal on a carbide, nitride or boride, mostly measured as liquid drops and then raised by 28% (the median by which the solid metals' calculated surface energies exceed their liquids' measured surface tensions), were 1.3 J/m² too high on average, and their differences hardly beat predicting none (1.15 against 1.26 J/m²). The work functions of 41 faces, nearly all of elements, were 0.31 eV off, and 0.11 eV too low on average. Works between other compounds, and the distance, are unchecked. About a fifth of the library was added after this comparison: most of its magnets, ordered alloys and semimetals, every crystal of over 24 atoms, and those with Pr, Nd or a noble gas.", "properties": {"work of separation": {"bar": "missed, with an error in a change of 1.18 J/m², against a bar of 0.45 and 1.44 for predicting no change", "least_change_taken_as_resolved": "1.45 J/m²"}, "contact potential": {"bar": "missed, with an error in a change of 0.41 eV, against a bar of 0.30 and 0.82 for predicting no change", "least_change_taken_as_resolved": "0.45 eV"}}}, "warnings": ["Nothing tests how far the two crystals would react in time, or whether this interface could be grown. Other faces, endings or oxygen contents can give very different values."], "caution": "Some of these results are doubtful; see the notes after them.", "substrate": {"formula": "YbIn", "space_group": "Pm-3m", "lattice_lengths_A": [3.741, 3.741, 3.741], "face": "(110)", "cells_in_the_ending": 1, "outer_planes_before_relaxing": "YbIn, YbIn at 2.6 Å", "on_the_relaxed_bare_face": "each element's outermost atom lies at a depth of 0.0 Å for Yb and 0.1 Å for In", "bare_work_function_eV": 3.67}, "film": {"formula": "Sr2Ru3O10", "space_group": "C2/m", "lattice_lengths_A": [11.014, 5.528, 6.541], "face": "(10-1)", "cells_in_the_ending": 1, "outer_planes_before_relaxing": "O, O at 0.5 Å, O₃ at 1.3 Å, Sr₂Ru₃ at 1.8 Å (the cut goes through a plane of O₂, and leaves it partly filled, with O)", "on_the_relaxed_bare_face": "each element's outermost atom lies at a depth of 0.0 Å for O, 1.2 Å for Ru and 1.3 Å for Sr", "note": "The lattice lengths are the unstrained crystal's, and the bare levels the strained film's.", "bare_work_function_eV": 5.99}, "fit": "1 cell of Sr₂Ru₃O₁₀(10-1) on 3 of YbIn(110), with [010] along [1-10], in 59.4 Å² and 90 atoms; the film is strained by −1.3% and −4.3% in the plane and +0.8% along its normal", "values": {"work_of_separation_J_per_m2": 5.01, "shortest_distance_across_A": 2.1, "contact_potential_eV": 2.31}, "standard_errors": {}, "definitions": {"work_of_separation_J_per_m2": "The energy to part the interface into two relaxed slabs, with the film still strained.", "shortest_distance_across_A": "The shortest distance between an atom of the substrate and one of the film.", "contact_potential_eV": "The film's work function less the substrate's, on the bare faces that join."}, "search": ["the learned potential PET-MAD, with D3's dispersion, relaxed 32 placings of 2 pairs of endings, and has a work of separation of 4.36 J/m² for this one", "YbIn ends, before relaxing and in one cell of its face, in YbIn, YbIn at 2.6 Å", "Sr₂Ru₃O₁₀ ends, before relaxing and in one cell of its face, in O, O at 0.5 Å, O₃ at 1.3 Å, Sr₂Ru₃ at 1.8 Å (the cut goes through a plane of O₂, and leaves it partly filled, with O)", "the potential has no spin, and was given Ca in place of Yb"], "other_endings": ["in the same DFT with Sr₂Ru₃O₁₀ ending in O₂, O₃ at 0.7 Å, Sr₂Ru₃ at 1.3 Å, O₃ at 1.8 Å, which ranks 0.42 J/m² behind: contact potential +1.42 eV and work of separation 4.69 J/m², with a bare work function of 5.09 eV for Sr₂Ru₃O₁₀ and O–In nearest across (its joined cell's furthest atom, of O, moved 2.30 Å; less sure, for a rearranged joined cell, the start of a reaction or of mixing and a slab that may have changed form)"], "bonding": "shortest distance across 2.10 Å (O–In, the film's atom first); contacts within 1.17 times their covalent radii and 0.7 Å of both atoms' shortest: O–In 10.1 per nm² at 2.10–2.32 Å, O–Yb 23.6 per nm² at 2.13–2.48 Å, Ru–Yb 5.1 per nm² at 2.66–2.84 Å, Ru–In 1.7 per nm² at 2.69 Å", "structure": {"cell_A": [[0.0, 5.29, 0.0], [-11.223, 0.0, 0.0], [0.0, 0.0, 38.4]], "symbols": "Yb In Yb In Yb In Yb In Yb In Yb In Yb In Yb In Yb In Yb In Yb In Yb In Yb In Yb In Yb In O O O O O Sr Ru Ru Ru Sr O O O O O O O O O O Sr Ru Ru Ru Sr O O O O O O O O O O Sr Ru Ru Ru Sr O O O O O O O O O O Sr Ru Ru Ru Sr O O O O O", "substrate_atoms": 30, "positions_from_the_learned_potential_A": [[-7.48, 0.01, 6.89], [-5.62, 2.65, 7.27], [-7.48, 2.65, 9.95], [-5.61, 0.0, 9.64], [-7.48, 0.0, 12.57], [-5.61, 2.65, 12.57], [-7.49, 2.92, 15.15], [-5.56, 0.38, 15.22], [-7.58, 5.21, 17.83], [-5.9, 2.45, 17.9], [-3.74, 0.01, 6.89], [-1.87, 2.65, 7.27], [-3.74, 2.65, 9.95], [-1.87, 0.0, 9.64], [-3.74, 0.0, 12.57], [-1.87, 2.65, 12.57], [-3.69, 3.0, 15.6], [-1.84, 0.42, 15.18], [-3.94, 5.01, 18.86], [-1.67, 2.12, 18.1], [-0.0, 0.01, 6.89], [-9.36, 2.65, 7.27], [-0.0, 2.65, 9.95], [-9.35, 0.0, 9.64], [0.0, 0.0, 12.57], [-9.35, 2.65, 12.57], [-11.22, 3.0, 15.36], [-9.43, 0.33, 15.18], [-10.68, 5.23, 19.25], [-9.35, 2.63, 17.86], [-4.25, 0.6, 31.51], [-10.96, 1.22, 31.15], [-0.95, 3.53, 31.19], [-6.69, 0.05, 30.8], [-6.19, 2.73, 30.96], [-1.94, 0.27, 30.17], [-10.98, 2.78, 30.17], [-5.28, 1.31, 30.19], [-5.4, 4.22, 30.02], [-9.01, 0.26, 29.99], [-4.13, 2.76, 29.74], [-4.15, 5.28, 29.14], [-9.2, 3.04, 30.15], [-11.21, 4.14, 28.81], [-11.22, 1.61, 28.77], [-6.33, 4.02, 28.38], [-6.18, 1.47, 28.5], [-8.33, 0.25, 27.65], [-2.21, 2.92, 27.76], [-1.95, 0.28, 27.65], [-8.54, 2.89, 27.15], [-6.55, 0.22, 27.08], [-0.86, 4.12, 27.06], [-0.88, 1.73, 27.01], [-4.53, 2.85, 26.97], [-10.98, 0.27, 26.49], [-10.79, 2.93, 26.31], [-4.77, 0.21, 26.6], [-6.9, 1.56, 25.77], [-6.87, 4.2, 25.77], [-1.72, 1.57, 25.31], [-1.75, 4.21, 25.31], [-3.45, 2.59, 23.59], [-8.71, 0.2, 23.91], [-8.49, 2.86, 24.02], [-3.6, 0.26, 24.46], [-1.74, 3.02, 23.88], [-7.21, 1.41, 23.84], [-7.19, 4.3, 23.83], [-11.08, 0.31, 24.1], [-5.92, 2.87, 23.75], [-5.71, 0.23, 23.45], [-0.02, 2.8, 23.44], [-1.87, 4.76, 22.86], [-0.4, 1.08, 21.06], [-7.41, 4.14, 21.86], [-7.37, 1.47, 21.86], [-8.81, 1.24, 19.34], [-3.33, 3.73, 20.64], [-3.13, 1.08, 20.82], [-9.46, 2.64, 21.61], [-7.63, 0.1, 20.53], [-1.8, 4.93, 20.92], [-1.77, 2.52, 20.74], [-5.1, 2.32, 21.6], [-1.71, 0.01, 18.82], [-0.24, 3.74, 20.77], [-6.07, 0.75, 19.36], [-8.68, 4.02, 19.4], [-3.79, 2.81, 17.8]], "relaxed_positions_A": [[-7.48, 0.01, 6.89], [-5.62, 2.65, 7.27], [-7.48, 2.65, 9.95], [-5.61, 0.0, 9.64], [-7.48, 0.0, 12.57], [-5.61, 2.65, 12.57], [-7.53, 3.04, 15.12], [-5.61, 0.49, 15.16], [-7.47, 5.26, 18.12], [-5.8, 2.53, 17.57], [-3.74, 0.01, 6.89], [-1.87, 2.65, 7.27], [-3.74, 2.65, 9.95], [-1.87, 0.0, 9.64], [-3.74, 0.0, 12.57], [-1.87, 2.65, 12.57], [-3.63, 3.1, 15.36], [-1.8, 0.48, 15.18], [-3.86, 4.96, 18.72], [-1.6, 2.22, 17.93], [-0.0, 0.01, 6.89], [-9.36, 2.65, 7.27], [-0.0, 2.65, 9.95], [-9.35, 0.0, 9.64], [0.0, 0.0, 12.57], [-9.35, 2.65, 12.57], [-11.19, 3.05, 15.24], [-9.37, 0.37, 15.29], [-10.81, 5.18, 19.25], [-9.41, 2.62, 17.71], [-4.43, 0.46, 31.47], [-11.13, 1.08, 31.12], [-1.13, 3.4, 31.16], [-6.87, -0.08, 30.77], [-6.37, 2.59, 30.92], [-2.12, 0.13, 30.14], [-11.16, 2.64, 30.14], [-5.46, 1.17, 30.16], [-5.58, 4.08, 29.99], [-9.19, 0.12, 29.95], [-4.31, 2.63, 29.71], [-4.33, 5.15, 29.1], [-9.38, 2.91, 30.11], [-11.39, 4.0, 28.77], [-11.39, 1.47, 28.73], [-6.51, 3.88, 28.34], [-6.36, 1.33, 28.47], [-8.51, 0.12, 27.62], [-2.39, 2.78, 27.72], [-2.13, 0.15, 27.61], [-8.71, 2.75, 27.11], [-6.73, 0.08, 27.05], [-1.04, 3.98, 27.02], [-1.06, 1.59, 26.98], [-4.71, 2.71, 26.94], [-11.16, 0.13, 26.45], [-10.96, 2.79, 26.28], [-4.95, 0.07, 26.57], [-7.08, 1.42, 25.74], [-7.05, 4.06, 25.74], [-1.9, 1.43, 25.27], [-1.93, 4.08, 25.28], [-3.55, 2.36, 23.36], [-8.9, 0.05, 23.94], [-8.67, 2.72, 24.04], [-3.76, 0.13, 24.39], [-1.91, 2.87, 23.88], [-7.4, 1.27, 23.83], [-7.37, 4.17, 23.8], [-11.27, 0.14, 24.05], [-6.1, 2.71, 23.69], [-5.88, 0.09, 23.45], [-0.22, 2.58, 23.38], [-2.03, 4.57, 22.76], [-0.56, 1.01, 20.96], [-7.56, 3.91, 21.84], [-7.64, 1.25, 21.87], [-9.0, 1.2, 19.26], [-3.54, 3.68, 20.49], [-3.22, 1.03, 20.7], [-9.69, 2.55, 21.66], [-8.18, -0.06, 20.69], [-1.95, 4.85, 20.8], [-1.93, 2.48, 20.58], [-5.32, 2.19, 21.45], [-1.73, 0.02, 18.64], [-0.38, 3.67, 20.67], [-5.68, 0.93, 18.92], [-8.89, 3.91, 19.36], [-3.7, 3.08, 17.49]], "largest_force_eV_per_A": 0.049}, "notes_on_the_results": {"warnings": ["The joined cell has rearranged, moving an atom of Yb in YbIn by 1.5 Å and an atom of O in Sr₂Ru₃O₁₀ by 3.0 Å, and another search could end elsewhere.", "The crystals have begun to react or mix, and the values include that. These atoms have lost at least half of their shortest bonds to their own crystal, and are bonded to the other: 2 O of Sr₂Ru₃O₁₀ (from Ru to Yb) and 1 O of Sr₂Ru₃O₁₀ (from Ru to In).", "In the joined cell, through much of the slab of YbIn, some distances between neighbours have changed by about 0.3 Å beyond any strain, so it may no longer have the structure that is named.", "Alone, the slab of Sr₂Ru₃O₁₀ has rearranged, moving an atom of O by 1.4 Å. Its bare levels are that slab's, and the work is measured against it.", "In the joined cell, through much of the slab of Sr₂Ru₃O₁₀, some distances between neighbours have changed by about 0.4 Å beyond any strain, so it may no longer have the structure that is named."]}, "run_times": ["structure search with the learned potential PET-MAD and D3 (90 atoms): 368 s on 16 vCPUs (AMD EPYC).", "r²SCAN+rVV10 relaxation of a slab in our DFT code, 4 runs (30 to 90 atoms): 317 to 3,773 s each on 16 vCPUs (AMD EPYC, Intel Xeon).", "r²SCAN+rVV10 single point of a slab in our DFT code, 3 runs (30 to 90 atoms): 268 to 1,930 s each on 16 vCPUs (Intel Xeon).", "r²SCAN+rVV10 relaxation of a slab in our DFT code, 2 runs (60 atoms): 244 to 389 s each on 16 vCPUs (Intel Xeon).", "r²SCAN+rVV10 single point of a slab in our DFT code, 2 runs (60 atoms): 86 to 101 s each on 16 vCPUs (Intel Xeon)."]}